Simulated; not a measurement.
{"formula": "NaHoSe2", "space_group": "R-3m", "property": "electronic permittivity and Born charges", "method": {"name": "HSE06 perturbation theory, with the ions held, on the structure from r²SCAN+rVV10", "program": "our DFT code", "known_error": "In our tests of HSE06 on 19 crystals without moments, the electronic permittivity was typically 2% from the measured one, and at worst 35% too low, but no tested crystal had 4f in the core."}, "notes": ["The indices and the reflectance, at normal incidence, hold well below the gap and above the vibrations, and the polarisability is by Clausius and Mossotti's relation. A single permittivity is a mean over directions, and the single index and the reflectance follow from the mean electronic permittivity. The principal indices are listed lowest first, and the birefringence is their spread.", "Tensors have x along a and y in the plane of a and b, and a Born tensor is that of the atom at its site's listed position, with a row for each direction of the field.", "The structure's stability wasn't tested in HSE06.", "The remaining notes are on the crystal's structure and ground state.", "Ho is calculated as trivalent, with its 4f electrons held in the core, so their moment and levels are left out. Its PAW file is pslibrary's, regenerated with an added f projector that was set by agreement with VASP.", "The gap in r²SCAN+rVV10 is usually too narrow, but the 4f levels that are left out, above all Pr's and Tb's, can really lie inside a wide gap, and make the real one narrower still."], "structure": {"cell": {"a": 4.085, "c": 20.578}, "sites": [["Na", "3a", 0, 0, 0], ["Ho", "3b", 0, 0, 0.5], ["Se", "6c", 0, 0, 0.2439]], "relaxed_in": "r²SCAN+rVV10", "starting_structure": "a calculated one from the Materials Project"}, "values": {"electronic_permittivity": 5.35, "refractive_index": 2.31, "principal_refractive_indices": [2.129, 2.4, 2.4], "birefringence": 0.271, "reflectance_below_the_gap": 0.157, "electronic_polarisability_Å3_per_formula_unit": 14.0, "electronic_permittivity_tensor": [[5.76, 0, 0], [0, 5.76, 0], [0, 0, 4.53]], "born_charges_e": [{"site": "Na", "mean": 1.28, "tensor": [[1.09, 0, 0], [0, 1.09, 0], [0, 0, 1.67]]}, {"site": "Ho", "mean": 3.45, "tensor": [[4.19, 0, 0], [0, 4.19, 0], [0, 0, 1.97]]}, {"site": "Se", "mean": -2.37, "tensor": [[-2.64, 0, 0], [0, -2.64, 0], [0, 0, -1.82]]}]}, "ground_state": {"method": "r²SCAN+rVV10", "program": "our DFT code", "energy_above_hull_meV_per_atom": 0, "magnetic_order_without_4f_moments": "none"}, "notes_on_the_results": {"notes": ["The field's first k-mesh was too coarse, so HSE06's response is from a finer one."]}, "run_times": {"this_property": ["Our DFT code, HSE06 single point (4 atoms, 36 k-points): 10 s on 16 vCPUs (AMD EPYC).", "Our DFT code, HSE06 DFPT permittivity and Born charges with their ground state (4 atoms, 36 k-points): 62 s on 16 vCPUs (AMD EPYC).", "Our DFT code, HSE06 DFPT permittivity and Born charges with their ground state (4 atoms, 108 k-points, 864-point k-mesh for the field's response in a reduced basis, 1,176-point k-mesh for the sum of the electric susceptibility, 3×3×3 k-mesh for the exact exchange in that response): 4.7 min on 32 vCPUs (Intel Xeon).", "Together these used 2.8 vCPU-hours."]}}